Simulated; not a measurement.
{"formula": "K3Lu(PO4)2", "space_group": "P-3", "property": "vacancy", "of": {"defect": "O vacancy", "site": ["O", "6g", 0.0719, 0.7021, 0.0796], "charge": 0}, "method": {"name": "r²SCAN supercell, relaxed in a fixed cell", "program": "dft", "known_error": "In 25 pure metals the vacancy's energy was 0.3 eV from the measured one on average and up to 1.1 eV off, and O's in twelve oxides 0.8 eV and up to 1.9; no alloy or metallic compound was checked, and of magnetic compounds only two oxides, whose O vacancies were 0.3 and 0.9 eV too high."}, "notes": ["It is in a supercell of 126 atoms that repeats every 12.3 Å.", "In the compound the chemical potential of O is at most its element's, and wherever it is lower, the vacancy costs less by as much.", "Only the neutral defect was calculated, though in a crystal with a gap a charged one may cost less.", "An element's sites are numbered in the order in which the structure lists them.", "The remaining notes are on the crystal's structure and ground state.", "The gap in r²SCAN is typically 20 to 30% too narrow, by our tests."], "structure": {"cell": {"a": 9.627, "c": 7.666}, "sites": [["K", "1a", 0, 0, 0], ["K", "2d", "1/3", "2/3", 0.0094], ["K", "6g", 0.0016, 0.3345, 0.2516], ["Lu", "1b", 0, 0, 0.5], ["Lu", "2d", "1/3", "2/3", 0.535], ["P", "6g", 0.0128, 0.6723, 0.2662], ["O", "6g", 0.0085, 0.1867, 0.6693], ["O", "6g", 0.0719, 0.7021, 0.0796], ["O", "6g", 0.1396, 0.6624, 0.3835], ["O", "6g", 0.1498, 0.4853, 0.713]], "relaxed_in": "r²SCAN", "starting_structure": "a measured one from the Crystallography Open Database"}, "values": {"formation_energy_with_its_atom_put_in_its_element_eV": 4.73, "the_same_with_no_atom_moved_eV": 5.07, "element_as": "O₂ molecules", "change_of_net_moment_muB": 0.0}, "ground_state": {"method": "r²SCAN", "program": "dft", "energy_above_hull_meV_per_atom": 0, "magnetic_order": "none"}, "notes_on_the_results": {"notes": ["Of the sites that DFT relaxed, the cheapest is O2.", "Relaxing moves the nearest atom, P, by 0.19 Å inwards.", "The crystal's gap in r²SCAN is 5.82 eV, and the vacancy leaves 2.0 electrons in it, about 1.5 eV above the valence band.", "A learned potential (PET-OMat) gave DFT its first guesses, and found no other low minimum by pushing the atoms around this vacancy. From the undistorted crystal, DFT reached the same energy. Also relaxed: O1, 0.54 eV higher (its largest move is O's 0.72 Å, its shortest new contact is K–O at 2.87 Å and its highest filled level lies about 1.5 eV above the valence band); O3 from the undistorted crystal, 0.54 eV higher (its largest move is O's 0.76 Å, its shortest new contact is K–O at 2.70 Å and its highest filled level lies about 1.5 eV above the valence band); O3 from its first guess, 0.56 eV higher (its largest move is O's 0.61 Å, its shortest new contact is K–O at 2.83 Å and its highest filled level lies about 1.5 eV above the valence band); O4, 0.61 eV higher."]}, "run_times": {"this_property": ["The learned potential PET-OMat, relaxations of a supercell with a vacancy (125 atoms, 4 defect positions): 6.5 min on 16 vCPUs (Intel Xeon).", "r²SCAN relaxation in a fixed cell, 9 runs (4 k-points): from 35 s (126 atoms, 5 steps) to 4.0 min (125 atoms, 11 steps) on 16 vCPUs, summing to 22 min.", "r²SCAN single point, 23 runs: from 20 s (125 atoms, 4 k-points) to 4.6 min (125 atoms, 3×3×3 k-mesh) on 16 vCPUs, summing to 36 min.", "r²SCAN single point (42 atoms, 12 k-points): 25 s on 4 vCPUs (Intel Xeon).", "Together these used 17 vCPU-hours.", "Its runs, timed or not, include those on the perfect crystal, but not any shared ones behind its element's energy."]}}